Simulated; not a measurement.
{"subject": "a clean grain boundary", "material": "Mo (bcc)", "boundary": "Σ61 (954)[-111] symmetric tilt boundary", "method": "Plane-wave PAW DFT in our DFT code, at 0 K, without vibrations or spin–orbit coupling. The cell is a periodic bicrystal of 118 atoms, with two equivalent boundaries about 17 Å apart. r²SCAN relaxed its atoms (to 0.01 eV/Å, from a shaken start in place of the program's test for saddles) and its third vector, with the other two held at r²SCAN's bulk lattice. The boundary's energy is the bicrystal's excess over the perfect crystal, on the same k-points in the plane. The work of separation is the energy to part one boundary into two faces in the same repeat, so it has no plastic work and no larger reconstruction. The faces are as the cut leaves them, and may keep part of the boundary. r²SCAN relaxed the faces on a coarser mesh, and their energy is on the bicrystal's. The values in PBEsol and RPBE are single points on r²SCAN's structures, scaled evenly to each method's own bulk volume. The bicrystal's mesh has 64 k-points, a Gaussian smearing of 0.15 eV is extrapolated to none, and the smooth cutoff's middle is 450 eV in r²SCAN, 450 eV in PBEsol and 450 eV in RPBE. The search for lower electronic states was on for these energies.", "search": "Potentials only proposed the structures. 3,700 trials, many with annealing, varied the grains' slide and the boundary's number of atoms, in repeats of up to 2 coincidence cells. Most ran on the learned potential NEP89, and the learned potential PET-MAD ranked the best. The first two searches, which were independent, ended on the same energy. r²SCAN relaxed 5 candidates, and this is the lowest that ended soundly, or the simplest within 0.003 J/m² plus 0.7% of it. The cut is the weakest that the potential found among 78 flat and wavy ones, with the two weakest compared in r²SCAN.", "lab_check": "This sort missed its lab check, of clean boundaries in metals. The median of three of our higher-energy boundaries stood for a polycrystal. The energies were measured hot, and ours are at 0 K. Works of separation are unchecked.", "our_tests": "These are of samples from all our crystals. Of 62 boundaries searched again, about three times as long and from other seeds, 4 fell by 3 to 5% in energy and no other by over 1%. In 30, grains 1.7 times as thick changed the energy by 1.3% on average (at most 6.5%), and the excess volume by 0.03 Å (10% of its mean). Relaxing 13 again, with no symmetry and the program's own tolerances and test for saddles, left 12 within 0.5%, while one grain of the other transformed. On six, VASP's r²SCAN was within 3% of our DFT code's in the work of separation, and in the energy within 4%, or 0.003 J/m² for a twin of 0.02.", "geometry": {"relation": "The upper grain is the lower one turned by 180° about the boundary's normal.", "disorientation_deg": 52.7, "lower_grain's_directions": {"x": "[-111]", "y": "[1 -13 14]"}, "r²SCAN_lattice_constants_A": [3.151, 3.151, 3.151], "in_series": ["symmetric tilt about [-111], at 52.7° (the tilt angle, which is 0° on (110))"]}, "boundary_energy_J_m2": {"r²SCAN": 1.508, "PBEsol": 1.456, "RPBE": 1.345}, "work_of_separation_J_m2": {"r²SCAN": 4.91, "PBEsol": 5.2, "RPBE": 4.24}, "agreement": "The methods agree on the sign of the boundary's energy, and span 11% of r²SCAN's value. The methods agree on the sign of the work of separation, and span 20% of r²SCAN's value.", "r²SCAN_plain_faces": {"about": "r²SCAN relaxed the perfect crystal's slab, 14 Å thick or more and in its smallest repeat, at the flat cut on this plane that the potential found weakest. Where the grains' planes differ, it's the mean of their two slabs. The work to those faces is the work of that cleaving less the boundary's energy.", "work_of_cleaving_the_perfect_crystal_J_m2": 6.41, "work_of_separation_to_those_faces_J_m2": 4.9}, "r²SCAN_form": {"about": "A bond joins atoms within 3.8 Å. An atom is disturbed if its nearest shells, of twelve or more atoms, lie, as a root mean square, over a tenth of the shortest bond from their places in either grain. A hole's radius is the distance from its middle to the nearest nucleus. Counts are for one boundary.", "excess_volume_A3_per_A2": 0.15, "repeat_in_coincidence_cells": 1, "repeat's_area_A2": 54.8, "the_boundary's_plane_is": "no mirror or glide plane", "disturbed_atoms_per_nm2": 27.4, "net_bonds_missing_per_nm2": 3.6, "bonds_cut_in_separation_per_nm2": 62.0, "shortest_distances_A": {"bicrystal": {"Mo–Mo": 2.49}, "bulk": {"Mo–Mo": 2.73}}, "roomiest_hole's_radius_A": {"bicrystal": 2.03, "bulk": 1.76}}, "r²SCAN_sites": {"about": "The 12 most disturbed of the boundary's unlike sites, and then the bulk's.", "columns": ["element", "height_over_the_boundary_A", "in_each_repeat", "bonds", "shortest_bond_A", "mean_bond_A", "voronoi_volume_A3", "bader_charge_e"], "rows": [["Mo", 0.2, 1, 13, 2.49, 2.89, 15.5, -0.07], ["Mo", 0.67, 1, 15, 2.65, 3.1, 17.9, 0.03], ["Mo", 0.35, 1, 14, 2.73, 2.94, 16.2, 0.01], ["Mo", 0.37, 1, 14, 2.73, 2.97, 16.8, 0.01], ["Mo", 0.33, 1, 14, 2.68, 2.91, 15.8, 0.01], ["Mo", -2.09, 1, 13, 2.49, 2.88, 15.1, -0.09], ["Mo", -1.04, 1, 13, 2.73, 2.96, 17.0, -0.05], ["Mo", 1.61, 1, 14, 2.61, 2.92, 15.4, 0.0], ["Mo", -2.58, 1, 15, 2.62, 3.07, 17.5, 0.05], ["Mo", 1.7, 1, 14, 2.66, 2.94, 15.8, -0.01], ["Mo", 1.73, 1, 13, 2.67, 2.91, 16.2, -0.02], ["Mo", 1.88, 1, 13, 2.65, 2.91, 16.2, 0.0], ["Mo", "bulk", null, 14, 2.73, 2.91, 15.6, 0.0]]}, "r²SCAN_other_forms": [{"repeat_in_coincidence_cells": 1, "boundary_energy_J_m2": 1.583, "excess_volume_A3_per_A2": 0.14}, {"repeat_in_coincidence_cells": 1, "boundary_energy_J_m2": 1.588, "excess_volume_A3_per_A2": 0.16}], "r²SCAN_structure": {"about": "The relaxed bicrystal, in Cartesian Å. One boundary lies at z = 16.98, and the other at about 0.", "cell": [[2.729, 0.0, 0.0], [-0.91, 20.093, 0.0], [0.0, 0.0, 33.952]], "atoms": ["Mo 0.03 19.64 0.20", "Mo 0.02 15.17 0.33", "Mo 0.00 10.75 0.35", "Mo 0.00 6.27 0.37", "Mo -0.07 1.99 0.67", "Mo 1.71 17.47 1.61", "Mo 1.75 13.02 1.70", "Mo 1.76 8.58 1.73", "Mo 1.78 4.18 1.88", "Mo 0.87 19.84 2.58", "Mo 0.84 15.31 2.90", "Mo 0.86 10.87 2.98", "Mo 0.89 6.44 3.07", "Mo 0.88 2.07 3.40", "Mo -0.10 17.63 4.05", "Mo -0.08 13.16 4.24", "Mo -0.05 8.73 4.32", "Mo -0.02 4.33 4.51", "Mo 1.76 19.98 5.03", "Mo 1.73 15.47 5.43", "Mo 1.76 11.03 5.57", "Mo 1.80 6.61 5.69", "Mo 1.80 2.20 6.00", "Mo 0.83 17.78 6.55", "Mo 0.83 13.33 6.81", "Mo 0.87 8.91 6.92", "Mo 0.90 4.49 7.10", "Mo 0.86 0.01 7.55", "Mo -0.09 15.63 7.99", "Mo -0.06 11.21 8.16", "Mo -0.02 6.79 8.28", "Mo -0.02 2.34 8.55", "Mo 1.73 17.92 9.10", "Mo 1.74 13.51 9.41", "Mo 1.78 9.09 9.52", "Mo 1.81 4.66 9.66", "Mo 1.77 0.15 10.06", "Mo 0.83 15.79 10.59", "Mo 0.86 11.39 10.78", "Mo 0.89 6.96 10.86", "Mo 0.88 2.49 11.06", "Mo -0.07 18.05 11.70", "Mo -0.06 13.68 12.03", "Mo -0.03 9.26 12.12", "Mo -0.02 4.82 12.19", "Mo 2.67 0.30 12.52", "Mo 1.77 15.95 13.24", "Mo 1.79 11.53 13.39", "Mo 1.80 7.10 13.42", "Mo 1.78 2.67 13.52", "Mo 0.88 18.20 14.40", "Mo 0.88 13.81 14.66", "Mo 0.88 9.35 14.70", "Mo 0.86 4.93 14.73", "Mo 0.82 0.49 14.88", "Mo 0.03 16.08 15.94", "Mo -0.02 11.59 15.97", "Mo -0.02 7.15 15.97", "Mo -0.08 2.76 15.99", "Mo 1.79 0.45 17.18", "Mo 1.80 4.93 17.31", "Mo 1.82 9.34 17.32", "Mo 1.82 13.83 17.34", "Mo 1.89 18.10 17.64", "Mo 0.11 2.62 18.58", "Mo 0.07 7.07 18.68", "Mo 0.06 11.51 18.71", "Mo 0.04 15.92 18.85", "Mo 0.95 0.26 19.55", "Mo 0.98 4.78 19.88", "Mo 0.96 9.23 19.96", "Mo 0.93 13.65 20.04", "Mo 0.93 18.03 20.37", "Mo 1.92 2.46 21.03", "Mo 1.90 6.93 21.22", "Mo 1.87 11.36 21.29", "Mo 1.84 15.76 21.49", "Mo 0.06 0.12 22.01", "Mo 0.09 4.63 22.41", "Mo 0.06 9.07 22.54", "Mo 0.02 13.48 22.66", "Mo 0.02 17.89 22.98", "Mo 0.99 2.31 23.53", "Mo 0.99 6.76 23.79", "Mo 0.95 11.18 23.90", "Mo 0.92 15.60 24.08", "Mo 0.96 20.08 24.52", "Mo 1.91 4.46 24.97", "Mo 1.88 8.88 25.14", "Mo 1.84 13.30 25.26", "Mo 1.84 17.76 25.53", "Mo 0.08 2.17 26.07", "Mo 0.08 6.58 26.38", "Mo 0.04 11.00 26.50", "Mo 0.01 15.44 26.63", "Mo 0.05 19.95 27.03", "Mo 0.99 4.30 27.57", "Mo 0.96 8.70 27.75", "Mo 0.93 13.13 27.84", "Mo 0.94 17.60 28.03", "Mo 1.89 2.04 28.67", "Mo 1.88 6.42 29.01", "Mo 1.85 10.84 29.09", "Mo 1.84 15.27 29.17", "Mo -0.85 19.79 29.49", "Mo 0.05 4.14 30.22", "Mo 0.03 8.56 30.36", "Mo 0.02 13.00 30.40", "Mo 0.04 17.42 30.50", "Mo 0.94 1.89 31.37", "Mo 0.94 6.28 31.64", "Mo 0.94 10.74 31.68", "Mo 0.96 15.17 31.70", "Mo 1.00 19.60 31.86", "Mo 1.79 4.01 32.91", "Mo 1.84 8.50 32.94", "Mo 1.84 12.95 32.95", "Mo 1.90 17.34 32.96"]}, "run_times": ["search for the boundary's low forms, on the learned potential NEP89 (in LAMMPS) and the learned potential PET-MAD, 2 runs: 1,256 to 1,423 s each on 16 vCPUs (AMD EPYC, Intel Xeon).", "r²SCAN relaxation of the bulk, in our DFT code (1 atoms): 12 s on 16 vCPUs (AMD EPYC).", "r²SCAN relaxation of one form of the boundary, with single points of it and of the perfect crystal, in our DFT code, 5 runs (110 to 118 atoms): 994 to 1,414 s each on 16 vCPUs (AMD EPYC, Intel Xeon).", "r²SCAN single points of the bicrystal and the perfect crystal, in our DFT code, 3 runs (110 to 118 atoms): 52 to 66 s each on one H100.", "search for the weakest cut, on the learned potential PET-MAD (118 atoms): 79 s on 16 vCPUs (AMD EPYC).", "r²SCAN relaxation and single point of the cleaved cell, in our DFT code, 2 runs (118 atoms): 1,616 to 1,757 s each on 32 vCPUs (AMD EPYC, Intel Xeon).", "PBEsol relaxation of the bulk, in our DFT code (1 atoms): 13 s on 16 vCPUs (AMD EPYC).", "PBEsol single points of the bicrystal and the perfect crystal, in our DFT code (118 atoms): 41 s on one H100.", "PBEsol single point of the cleaved cell, in our DFT code (118 atoms): 763 s on 32 vCPUs (AMD EPYC).", "RPBE relaxation of the bulk, in our DFT code (1 atoms): 13 s on 16 vCPUs (AMD EPYC).", "RPBE single points of the bicrystal and the perfect crystal, in our DFT code (118 atoms): 39 s on one H100.", "RPBE single point of the cleaved cell, in our DFT code (118 atoms): 826 s on 32 vCPUs (AMD EPYC).", "search for the perfect crystal's weakest flat cut, on the learned potential PET-MAD (50 atoms): 21 s on 8 vCPUs (AMD EPYC).", "r²SCAN relaxation and single point of the cleaved cell, in our DFT code (50 atoms): 30 s on one H100."]}